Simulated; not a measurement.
{"series": "Crystals in Cmcm with 2 Si and 2 X in the primitive cell: Hall coefficients", "what_changes": "the element X, and at times its site or the structure's type", "about": "These values are gathered from the members' own records, and the series may have further members that aren't given here. A pair of members is compared in the methods that have both. The methods disagree on it if two put it in opposite orders, each by more than any stated margin, and it's otherwise too close to tell if one is within that margin. Signs are counted likewise. A percentage is null where the mean size is within the margin. Agreement between methods doesn't show that they're right.", "quantities": [{"quantity": "the mean weak-field Hall coefficient at 295 K, for equal mean free paths, in 1e-10 m³/C", "methods_and_checks": ["Plane-wave PAW DFT, on perfect crystals at zero pressure, some of which may really be disordered, or stable only at another pressure or temperature. The main method is r²SCAN. Every method takes the main one's 0 K lattice. The transport is semiclassical, and the scattering isn't calculated: all states are assumed to have equal paths. The mean is a third of the Hall tensor's trace, and is negative for electrons. Our Hall coefficients missed their lab check, which was fixed beforehand for equal paths. In 15 nonmagnetic compounds at room temperature, two of them silicides and none an aluminide, the main method's differed from the measured ones by a median 59%, with one sign wrong, and 5 of 14 elements' signs were wrong too. For equal times the compounds' differed by 57%, with no sign wrong. With the phonons' own scattering they differed by 39%, with no sign wrong, in the 14 that gave a value. Most of the measurements are of films or were read off figures, and three doubtful ones were left out. Other studies of three of our worst misses, which we looked for only afterwards, differ from those used by up to tenfold and lie nearer to ours, so these figures may overstate our errors up to twofold."], "members": [{"member": "CaSi (Cmcm)", "note": "The mean Hall coefficient's sign depends on the scattering: r²SCAN's for equal paths is the opposite of that for equal times, and so may be wrong. In r²SCAN its bands' parts of the mean Hall coefficient for equal paths nearly cancel, so unequal scattering could change even its sign. In r²SCAN its ρλ differs 2.5-fold between directions, so a polycrystal's Hall coefficient can lie far from this mean.", "r²SCAN": -2.68, "PBEsol": -2.68, "LAK": -2.15, "HSE06": -2.63}, {"member": "ScSi (Cmcm)", "note": "In HSE06 the program warned of a possible lower state, with a gap or unpaired spins, though true metals can get that warning too. None was searched for. In r²SCAN its ρλ differs 6-fold between directions, so a polycrystal's Hall coefficient can lie far from this mean.", "r²SCAN": 1.34, "PBEsol": 1.25, "LAK": 1.27, "HSE06": 1.2}, {"member": "SrSi (Cmcm)", "note": "The mean Hall coefficient's sign depends on the scattering: r²SCAN's for equal paths is the opposite of that for equal times and the phonons' own scattering in r²SCAN, and so may be wrong. In r²SCAN its bands' parts of the mean Hall coefficient for equal paths nearly cancel, so unequal scattering could change even its sign. In r²SCAN its ρλ differs 3.3-fold between directions, so a polycrystal's Hall coefficient can lie far from this mean.", "r²SCAN": -3.74, "PBEsol": -1.79, "LAK": -3.24, "HSE06": -2.83, "r²SCAN with spin–orbit coupling": -3.73}, {"member": "YSi (Cmcm)", "note": "In HSE06 the program warned of a possible lower state, with a gap or unpaired spins, though true metals can get that warning too. None was searched for. In r²SCAN its ρλ differs 7.2-fold between directions, so a polycrystal's Hall coefficient can lie far from this mean.", "r²SCAN": 1.22, "PBEsol": 0.626, "LAK": 1.28, "HSE06": 1.02, "r²SCAN with spin–orbit coupling": 1.25}, {"member": "ZrSi (Cmcm)", "note": "For a field along at least one axis, the Hall coefficient's sign depends on the scattering.", "r²SCAN": -10.1, "PBEsol": -10.4, "LAK": -10.2, "HSE06": -10.8, "r²SCAN with spin–orbit coupling": -10.3}, {"member": "BaSi (Cmcm)", "note": "The mean Hall coefficient's sign depends on the scattering: r²SCAN's for equal paths is the opposite of that for equal times and the phonons' own scattering in r²SCAN, and so may be wrong. In r²SCAN its bands' parts of the mean Hall coefficient for equal paths nearly cancel, so unequal scattering could change even its sign. In r²SCAN its ρλ differs 3.6-fold between directions, so a polycrystal's Hall coefficient can lie far from this mean.", "r²SCAN": -13.8, "PBEsol": -13.5, "LAK": -3.86, "HSE06": -11.7, "r²SCAN with spin–orbit coupling": -13.9}, {"member": "LuSi (Cmcm)", "note": "In HSE06 the program warned of a possible lower state, with a gap or unpaired spins, though true metals can get that warning too. None was searched for. In r²SCAN its ρλ differs 6.2-fold between directions, so a polycrystal's Hall coefficient can lie far from this mean.", "r²SCAN": 0.598, "PBEsol": 0.237, "LAK": 0.605, "HSE06": 0.483, "r²SCAN with spin–orbit coupling": 0.706}], "agreement": {"margin": 0.05, "all methods": {"on_each_member's_sign": {"agree": 7, "disagree": 0}, "on_each_pair's_order": {"agree": 18, "disagree": 2, "too_close_to_tell": 1}}, "PBEsol against r²SCAN": {"on_each_member's_sign": {"agree": 7, "disagree": 0}, "on_each_pair's_order": {"agree": 20, "disagree": 1}, "mean_difference": 0.129, "mean_absolute_difference_as_percent_of_the_mean_size": 10.7, "mean_absolute_difference_in_changes_between_members_as_percent_of_their_mean_size": 12.8}, "LAK against r²SCAN": {"on_each_member's_sign": {"agree": 7, "disagree": 0}, "on_each_pair's_order": {"agree": 19, "disagree": 1, "too_close_to_tell": 1}, "mean_difference": 1.55, "mean_absolute_difference_as_percent_of_the_mean_size": 33.5, "mean_absolute_difference_in_changes_between_members_as_percent_of_their_mean_size": 43.9}, "HSE06 against r²SCAN": {"on_each_member's_sign": {"agree": 7, "disagree": 0}, "on_each_pair's_order": {"agree": 21, "disagree": 0}, "mean_difference": 0.272, "mean_absolute_difference_as_percent_of_the_mean_size": 12.6, "mean_absolute_difference_in_changes_between_members_as_percent_of_their_mean_size": 14.9}, "r²SCAN with spin–orbit coupling against r²SCAN": {"on_each_member's_sign": {"agree": 5, "disagree": 0}, "on_each_pair's_order": {"agree": 10, "disagree": 0}, "mean_difference": -0.0304, "mean_absolute_difference_as_percent_of_the_mean_size": 1.5, "mean_absolute_difference_in_changes_between_members_as_percent_of_their_mean_size": 1.8}}}, {"quantity": "the mean weak-field Hall coefficient at 295 K, for equal relaxation times, in 1e-10 m³/C", "methods_and_checks": ["Plane-wave PAW DFT, on perfect crystals at zero pressure, some of which may really be disordered, or stable only at another pressure or temperature. The main method is r²SCAN. Every method takes the main one's 0 K lattice. The transport is semiclassical, and the scattering isn't calculated: all states are assumed to have equal times. The mean is a third of the Hall tensor's trace, and is negative for electrons. Our Hall coefficients missed their lab check, which was fixed beforehand for equal paths. In 15 nonmagnetic compounds at room temperature, two of them silicides and none an aluminide, the main method's differed from the measured ones by a median 59%, with one sign wrong, and 5 of 14 elements' signs were wrong too. For equal times the compounds' differed by 57%, with no sign wrong. With the phonons' own scattering they differed by 39%, with no sign wrong, in the 14 that gave a value. Most of the measurements are of films or were read off figures, and three doubtful ones were left out. Other studies of three of our worst misses, which we looked for only afterwards, differ from those used by up to tenfold and lie nearer to ours, so these figures may overstate our errors up to twofold."], "members": [{"member": "CaSi (Cmcm)", "note": "The mean Hall coefficient's sign depends on the scattering: r²SCAN's for equal paths is the opposite of that for equal times, and so may be wrong. In r²SCAN its bands' parts of the mean Hall coefficient for equal paths nearly cancel, so unequal scattering could change even its sign. In r²SCAN its ρλ differs 2.5-fold between directions, so a polycrystal's Hall coefficient can lie far from this mean.", "r²SCAN": 5.23, "PBEsol": 3.25, "LAK": 8.22, "HSE06": 5.6}, {"member": "ScSi (Cmcm)", "note": "In HSE06 the program warned of a possible lower state, with a gap or unpaired spins, though true metals can get that warning too. None was searched for. In r²SCAN its ρλ differs 6-fold between directions, so a polycrystal's Hall coefficient can lie far from this mean.", "r²SCAN": 3.99, "PBEsol": 3.8, "LAK": 3.84, "HSE06": 3.8}, {"member": "SrSi (Cmcm)", "note": "The mean Hall coefficient's sign depends on the scattering: r²SCAN's for equal paths is the opposite of that for equal times and the phonons' own scattering in r²SCAN, and so may be wrong. In r²SCAN its bands' parts of the mean Hall coefficient for equal paths nearly cancel, so unequal scattering could change even its sign. In r²SCAN its ρλ differs 3.3-fold between directions, so a polycrystal's Hall coefficient can lie far from this mean.", "r²SCAN": 9.06, "PBEsol": 4.68, "LAK": 17.2, "HSE06": 11.6, "r²SCAN with spin–orbit coupling": 9.13}, {"member": "YSi (Cmcm)", "note": "In HSE06 the program warned of a possible lower state, with a gap or unpaired spins, though true metals can get that warning too. None was searched for. In r²SCAN its ρλ differs 7.2-fold between directions, so a polycrystal's Hall coefficient can lie far from this mean.", "r²SCAN": 4.44, "PBEsol": 3.81, "LAK": 4.5, "HSE06": 4.26, "r²SCAN with spin–orbit coupling": 4.44}, {"member": "ZrSi (Cmcm)", "note": "For a field along at least one axis, the Hall coefficient's sign depends on the scattering.", "r²SCAN": -11.1, "PBEsol": -11.2, "LAK": -11.2, "HSE06": -11.8, "r²SCAN with spin–orbit coupling": -11.2}, {"member": "BaSi (Cmcm)", "note": "The mean Hall coefficient's sign depends on the scattering: r²SCAN's for equal paths is the opposite of that for equal times and the phonons' own scattering in r²SCAN, and so may be wrong. In r²SCAN its bands' parts of the mean Hall coefficient for equal paths nearly cancel, so unequal scattering could change even its sign. In r²SCAN its ρλ differs 3.6-fold between directions, so a polycrystal's Hall coefficient can lie far from this mean.", "r²SCAN": 20.8, "PBEsol": 1.32, "LAK": 48.5, "HSE06": 33.2, "r²SCAN with spin–orbit coupling": 20.5}, {"member": "LuSi (Cmcm)", "note": "In HSE06 the program warned of a possible lower state, with a gap or unpaired spins, though true metals can get that warning too. None was searched for. In r²SCAN its ρλ differs 6.2-fold between directions, so a polycrystal's Hall coefficient can lie far from this mean.", "r²SCAN": 3.51, "PBEsol": 2.96, "LAK": 3.56, "HSE06": 3.49, "r²SCAN with spin–orbit coupling": 3.68}], "agreement": {"margin": 0.05, "all methods": {"on_each_member's_sign": {"agree": 7, "disagree": 0}, "on_each_pair's_order": {"agree": 13, "disagree": 7, "too_close_to_tell": 1}}, "PBEsol against r²SCAN": {"on_each_member's_sign": {"agree": 7, "disagree": 0}, "on_each_pair's_order": {"agree": 13, "disagree": 7, "too_close_to_tell": 1}, "mean_difference": -3.9, "mean_absolute_difference_as_percent_of_the_mean_size": 47.0, "mean_absolute_difference_in_changes_between_members_as_percent_of_their_mean_size": 62.9}, "LAK against r²SCAN": {"on_each_member's_sign": {"agree": 7, "disagree": 0}, "on_each_pair's_order": {"agree": 21, "disagree": 0}, "mean_difference": 5.53, "mean_absolute_difference_as_percent_of_the_mean_size": 67.4, "mean_absolute_difference_in_changes_between_members_as_percent_of_their_mean_size": 95.3}, "HSE06 against r²SCAN": {"on_each_member's_sign": {"agree": 7, "disagree": 0}, "on_each_pair's_order": {"agree": 21, "disagree": 0}, "mean_difference": 2.03, "mean_absolute_difference_as_percent_of_the_mean_size": 28.2, "mean_absolute_difference_in_changes_between_members_as_percent_of_their_mean_size": 41.9}, "r²SCAN with spin–orbit coupling against r²SCAN": {"on_each_member's_sign": {"agree": 5, "disagree": 0}, "on_each_pair's_order": {"agree": 10, "disagree": 0}, "mean_difference": -0.032, "mean_absolute_difference_as_percent_of_the_mean_size": 1.3, "mean_absolute_difference_in_changes_between_members_as_percent_of_their_mean_size": 1.6}}}, {"quantity": "the mean weak-field Hall coefficient at 295 K, for the phonons' own scattering, in 1e-10 m³/C", "methods_and_checks": ["Plane-wave PAW DFT, on perfect crystals at zero pressure, some of which may really be disordered, or stable only at another pressure or temperature. The main method is r²SCAN. The linearised Boltzmann equation was solved at 295 K, at each functional's own 0 K lattice and without spin–orbit coupling, with harmonic phonons and their couplings from density-functional perturbation theory. It leaves out thermal expansion, anharmonicity, defects and all other scattering. The mean is a third of the Hall tensor's trace, and is negative for electrons. Our Hall coefficients missed their lab check, which was fixed beforehand for equal paths. In 15 nonmagnetic compounds at room temperature, two of them silicides and none an aluminide, the main method's differed from the measured ones by a median 59%, with one sign wrong, and 5 of 14 elements' signs were wrong too. For equal times the compounds' differed by 57%, with no sign wrong. With the phonons' own scattering they differed by 39%, with no sign wrong, in the 14 that gave a value. Most of the measurements are of films or were read off figures, and three doubtful ones were left out. Other studies of three of our worst misses, which we looked for only afterwards, differ from those used by up to tenfold and lie nearer to ours, so these figures may overstate our errors up to twofold."], "members": [{"member": "CaSi (Cmcm)", "note": "In r²SCAN its ρλ differs 2.5-fold between directions, so a polycrystal's Hall coefficient can lie far from this mean.", "r²SCAN": -0.081, "PBEsol": -1.14, "RPBE": -1.44}, {"member": "ScSi (Cmcm)", "note": "In HSE06 the program warned of a possible lower state, with a gap or unpaired spins, though true metals can get that warning too. None was searched for. In r²SCAN its ρλ differs 6-fold between directions, so a polycrystal's Hall coefficient can lie far from this mean.", "r²SCAN": 4.1, "PBEsol": 3.9, "RPBE": 4.13}, {"member": "SrSi (Cmcm)", "note": "In r²SCAN its ρλ differs 3.3-fold between directions, so a polycrystal's Hall coefficient can lie far from this mean. With the phonons' scattering, the methods disagree on the mean Hall coefficient's sign.", "r²SCAN": 1.23, "PBEsol": -0.516, "RPBE": -1.18}, {"member": "YSi (Cmcm)", "note": "In HSE06 the program warned of a possible lower state, with a gap or unpaired spins, though true metals can get that warning too. None was searched for. In r²SCAN its ρλ differs 7.2-fold between directions, so a polycrystal's Hall coefficient can lie far from this mean.", "r²SCAN": 4.41, "PBEsol": 3.58, "RPBE": 4.1}, {"member": "ZrSi (Cmcm)", "r²SCAN": -8.93, "PBEsol": -8.56, "RPBE": -9.3}, {"member": "BaSi (Cmcm)", "note": "In r²SCAN its ρλ differs 3.6-fold between directions, so a polycrystal's Hall coefficient can lie far from this mean. With the phonons' scattering, the methods disagree on the mean Hall coefficient's sign.", "r²SCAN": 13.6, "PBEsol": -6.61, "RPBE": -0.015}, {"member": "LuSi (Cmcm)", "note": "In HSE06 the program warned of a possible lower state, with a gap or unpaired spins, though true metals can get that warning too. None was searched for. In r²SCAN its ρλ differs 6.2-fold between directions, so a polycrystal's Hall coefficient can lie far from this mean.", "r²SCAN": 3.6, "PBEsol": 3.08, "RPBE": 3.27}], "agreement": {"margin": 0.05, "all methods": {"on_each_member's_sign": {"agree": 5, "disagree": 2}, "on_each_pair's_order": {"agree": 15, "disagree": 6}}, "PBEsol against r²SCAN": {"on_each_member's_sign": {"agree": 5, "disagree": 2}, "on_each_pair's_order": {"agree": 15, "disagree": 6}, "mean_difference": -3.46, "mean_absolute_difference_as_percent_of_the_mean_size": 69.4, "mean_absolute_difference_in_changes_between_members_as_percent_of_their_mean_size": 82.3}, "RPBE against r²SCAN": {"on_each_member's_sign": {"agree": 5, "disagree": 1, "too_close_to_tell": 1}, "on_each_pair's_order": {"agree": 17, "disagree": 3, "too_close_to_tell": 1}, "mean_difference": -2.62, "mean_absolute_difference_as_percent_of_the_mean_size": 51.2, "mean_absolute_difference_in_changes_between_members_as_percent_of_their_mean_size": 58.1}}}, {"quantity": "the transverse magnetoresistance at 295 K, in 10 T and for a path of 10 nm, in %", "methods_and_checks": ["Plane-wave PAW DFT, on perfect crystals at zero pressure, some of which may really be disordered, or stable only at another pressure or temperature. The main method is r²SCAN. Every method takes the main one's 0 K lattice. The transport is semiclassical, and the scattering isn't calculated: all states are assumed to have equal paths. It's a mean over three axes at right angles, and has no lab check."], "members": [{"member": "CaSi (Cmcm)", "r²SCAN": 0.71, "PBEsol": 0.69, "LAK": 0.77, "HSE06": 0.68}, {"member": "ScSi (Cmcm)", "note": "In HSE06 the program warned of a possible lower state, with a gap or unpaired spins, though true metals can get that warning too. None was searched for.", "r²SCAN": 0.6, "PBEsol": 0.59, "LAK": 0.63, "HSE06": 0.64}, {"member": "SrSi (Cmcm)", "r²SCAN": 1.1, "PBEsol": 1.0, "LAK": 1.4, "HSE06": 1.2, "r²SCAN with spin–orbit coupling": 1.3}, {"member": "YSi (Cmcm)", "note": "In HSE06 the program warned of a possible lower state, with a gap or unpaired spins, though true metals can get that warning too. None was searched for.", "r²SCAN": 0.64, "PBEsol": 0.64, "LAK": 0.64, "HSE06": 0.63, "r²SCAN with spin–orbit coupling": 0.78}, {"member": "ZrSi (Cmcm)", "r²SCAN": 2.2, "PBEsol": 2.1, "LAK": 2.2, "HSE06": 2.3, "r²SCAN with spin–orbit coupling": 2.0}, {"member": "BaSi (Cmcm)", "r²SCAN": 2.3, "PBEsol": 1.9, "LAK": 2.8, "HSE06": 2.7, "r²SCAN with spin–orbit coupling": 2.3}, {"member": "LuSi (Cmcm)", "note": "In HSE06 the program warned of a possible lower state, with a gap or unpaired spins, though true metals can get that warning too. None was searched for.", "r²SCAN": 0.6, "PBEsol": 0.61, "LAK": 0.61, "HSE06": 0.61, "r²SCAN with spin–orbit coupling": 0.71}], "agreement": {"margin": 0.01, "all methods": {"on_each_member's_sign": {"agree": 7, "disagree": 0}, "on_each_pair's_order": {"agree": 18, "disagree": 2, "too_close_to_tell": 1}}, "PBEsol against r²SCAN": {"on_each_member's_sign": {"agree": 7, "disagree": 0}, "on_each_pair's_order": {"agree": 19, "disagree": 1, "too_close_to_tell": 1}, "mean_difference": -0.0886, "mean_absolute_difference_as_percent_of_the_mean_size": 7.9, "mean_absolute_difference_in_changes_between_members_as_percent_of_their_mean_size": 17.4}, "LAK against r²SCAN": {"on_each_member's_sign": {"agree": 7, "disagree": 0}, "on_each_pair's_order": {"agree": 19, "disagree": 0, "too_close_to_tell": 2}, "mean_difference": 0.129, "mean_absolute_difference_as_percent_of_the_mean_size": 11.0, "mean_absolute_difference_in_changes_between_members_as_percent_of_their_mean_size": 24.5}, "HSE06 against r²SCAN": {"on_each_member's_sign": {"agree": 7, "disagree": 0}, "on_each_pair's_order": {"agree": 19, "disagree": 0, "too_close_to_tell": 2}, "mean_difference": 0.0871, "mean_absolute_difference_as_percent_of_the_mean_size": 8.5, "mean_absolute_difference_in_changes_between_members_as_percent_of_their_mean_size": 18.3}, "r²SCAN with spin–orbit coupling against r²SCAN": {"on_each_member's_sign": {"agree": 5, "disagree": 0}, "on_each_pair's_order": {"agree": 10, "disagree": 0}, "mean_difference": 0.05, "mean_absolute_difference_as_percent_of_the_mean_size": 9.5, "mean_absolute_difference_in_changes_between_members_as_percent_of_their_mean_size": 19.0}}}]}